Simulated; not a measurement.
{"formula": "Mg4Pd2GeSi", "space_group": "P-6m2", "property": "Bader charges", "method": {"name": "r²SCAN, with Bader's analysis of the density", "program": "our DFT code", "known_error": "In our tests on over 100 crystals, our DFT code's and VASP's mean charges of an element differed by 0.01 e in the median, and by about 0.3 e at most, in perchlorates, where our DFT code's match a calculation with all the electrons."}, "notes": ["Sites are numbered by element in the order of the structure's list, and are given only where an element's atoms differ by 0.05 e or more.", "A Bader charge is not an oxidation state: in a salt it's usually smaller, and in an alloy it also counts how the atoms share the space.", "Our own script averages the atoms' charges, and gives any maximum of the density on a bond between two like atoms of a non-metal or metalloid to those atoms.", "Electrons between the atoms, as in an electride, count as an atom's unless the density has a maximum there."], "structure": {"cell": {"a": 4.336, "c": 8.583}, "sites": [["Mg", "2g", 0, 0, 0.3366], ["Mg", "2h", "1/3", "2/3", 0.1664], ["Pd", "1a", 0, 0, 0], ["Pd", "1d", "1/3", "2/3", 0.5], ["Ge", "1e", "2/3", "1/3", 0], ["Si", "1f", "2/3", "1/3", 0.5]], "relaxed_in": "r²SCAN", "starting_structure": "a calculated one from the Open Quantum Materials Database"}, "values": {"mean_charges_e": {"Mg": 1.53, "Pd": -2.37, "Ge": -0.73, "Si": -0.67}, "charges_of_unlike_sites_e": {"Pd1": -2.29, "Pd2": -2.44}, "mean_basin_volumes_Å3": {"Mg": 6.7, "Pd": 32.4, "Ge": 24.4, "Si": 23.9}}, "ground_state": {"method": "r²SCAN", "program": "our DFT code", "energy_above_hull_meV_per_atom": 100, "magnetic_order": "none"}, "run_times": {"this_property": ["Our DFT code, r²SCAN single point with Bader charges (8 atoms, 864 k-points): 24 s on 4 vCPUs (AMD EPYC)."]}}